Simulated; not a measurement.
{"formula": "C9H12N6OS", "space_group": "P-1", "property": "effective masses", "method": {"name": "r²SCAN+rVV10 without spin–orbit coupling or phonons, as the bare bands' conductivity masses, averaged over each edge's carriers at 300 K", "program": "The DFT code and BoltzTraP2 26.3.1"}, "notes": ["A carrier's mass is the harmonic mean over directions.", "The distance to the next band is the least at one k-point, among the states within 0.1 eV of the edge.", "Coordinates of k are in the reciprocal axes of the conventional cell.", "The remaining notes are on the crystal's structure and ground state.", "In a crystal of molecules, the gap in r²SCAN+rVV10 was typically 35 to 45% narrower than by G₀W₀ in our tests."], "caution": "Some of these results are doubtful; see the notes after them.", "structure": {"cell": {"a": 7.56, "b": 7.814, "c": 9.572, "alpha": 74.82, "beta": 84.62, "gamma": 89.64}, "sites": [["C", "2i", 0.0836, 0.3957, 0.3244], ["C", "2i", 0.1211, 0.3494, 0.7508], ["C", "2i", 0.1449, 0.6459, 0.8225], ["C", "2i", 0.1684, 0.6466, 0.3652], ["C", "2i", 0.1937, 0.196, 0.9721], ["C", "2i", 0.2433, 0.3752, 0.3875], ["C", "2i", 0.2438, 0.4916, 0.7812], ["C", "2i", 0.2685, 0.7918, 0.835], ["C", "2i", 0.3405, 0.2131, 0.4286], ["H", "2i", 0.0288, 0.1636, 0.2885], ["H", "2i", 0.0661, 0.5936, 0.9276], ["H", "2i", 0.1108, 0.9593, 0.1082], ["H", "2i", 0.1631, 0.7836, 0.3692], ["H", "2i", 0.1919, 0.2936, 0.6682], ["H", "2i", 0.1912, 0.9026, 0.8556], ["H", "2i", 0.2746, 0.0732, 0.1722], ["H", "2i", 0.3387, 0.5433, 0.6866], ["H", "2i", 0.3556, 0.8399, 0.7347], ["H", "2i", 0.3483, 0.7439, 0.9259], ["H", "2i", 0.4473, 0.8949, 0.4589], ["H", "2i", 0.487, 0.6733, 0.4658], ["O", "2i", 0.2975, 0.0781, 0.3895], ["N", "2i", 0.0272, 0.719, 0.7099], ["N", "2i", 0.0385, 0.5687, 0.3094], ["N", "2i", 0.0749, 0.2093, 0.8812], ["N", "2i", 0.2009, 0.0627, 0.0916], ["N", "2i", 0.2916, 0.5345, 0.4127], ["N", "2i", 0.4743, 0.2135, 0.5109], ["S", "2i", 0.3621, 0.3645, 0.9294]], "relaxed_in": "r²SCAN+rVV10", "starting_structure": "a measured one from the Crystallography Open Database"}, "values": {"electron_mass_mₑ": 2.9, "electron_masses_by_direction_mₑ": {"at 15° from a": 1.3, "at 13° from b": 4.6, "at 6° from the normal to the ab plane": 11}, "electron_density_of_states_mass_mₑ": 3.0, "effective_density_of_conduction_states_at_300_K_per_cm3": 1.3e+20, "conduction_bottom_at": "zone-boundary point k = (0, 0, 0.5)", "distance_to_the_next_conduction_band_eV": 0.2, "hole_mass_mₑ": 5.6, "hole_masses_by_direction_mₑ": {"at 9° from [101]": 3.0, "at 3° from [11−1]": 7.0, "at 24° from b": 18}, "hole_density_of_states_mass_mₑ": 6.1, "effective_density_of_valence_states_at_300_K_per_cm3": 3.8e+20, "valence_top_at": "zone-boundary point k = (0, 0.5, 0.5)", "distance_to_the_next_valence_band_eV": 0.01}, "ground_state": {"method": "r²SCAN+rVV10", "program": "dft", "energy_above_hull_meV_per_atom": 146, "magnetic_order": "none"}, "notes_on_the_results": {"on_the_method": {"known_error": "We have no test on crystals of molecules or on bands as narrow as its holes', whose masses depend strongly on the functional, and whose real carriers often hop as small polarons."}}, "run_times": {"this_property": ["r²SCAN+rVV10 single point with band energies, 5 runs (58 atoms, 18 k-points): from 14 s (bands at 61 k-points) to 68 s (bands at 320 k-points) on 16 vCPUs, summing to 3.3 min.", "BoltzTraP2, band interpolation and Boltzmann transport (58 atoms, 5 bands, 589 irreducible k-points): 6 s on 4 vCPUs (AMD EPYC).", "Together these used 53 vCPU-minutes."]}}